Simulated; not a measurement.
{"formula": "CaZn2Al2", "space_group": "I4/mmm", "property": "surface energy and work function", "of": {"face": "(0 0 1)", "termination": "half a plane of Ca, with Zn at 1.23 Å beneath it as cut"}, "method": {"name": "r²SCAN on a slab", "program": "dft", "known_error": "In our r²SCAN tests, work functions were 0.2 eV too low on average and up to 0.7 (37 faces of 16 crystals), and five elements' mean surface energies within 21% of measurement; compounds' are untested."}, "notes": ["The surface stress is rough: in our test on one face of a metal, it went from 0.8 to 1.9 N/m with the mesh and the thickness.", "The cut leaves half of one plane on each side, and a face that ends in a whole plane can have very different values.", "The cut breaks 23.7 Ca–Al (3.48 Å), 23.7 Ca–Zn (3.16 Å) and 5.9 Zn–Zn (2.46 Å) bonds per nm², for the two new faces together.", "The slab is bare and stoichiometric. A learned potential (PET-OMat) chose its cut and starting positions, from which r²SCAN relaxed it. A reconstruction may have been missed, and no other thickness was tried."], "values": {"surface_energy_J_per_m2": 1.37, "work_function_eV": 2.81, "tensile_surface_stress_averaged_over_directions_N_per_m": -0.4, "outer_atoms_move_out_from_slab_middle_A": {"Ca": -0.34}}, "structure": {"cell": {"a": 4.11, "c": 11.241}, "sites": [["Ca", "2a", 0, 0, 0], ["Zn", "4e", 0, 0, 0.3908], ["Al", "4d", 0, 0.5, 0.25]], "relaxed_in": "r²SCAN", "starting_structure": "a calculated one from the Materials Project", "slab": {"atoms": 30, "thickness_A": 16.9, "surface_cell": {"a": 4.11, "b": 8.22, "gamma": 90.0}}}, "ground_state": {"method": "r²SCAN", "program": "dft", "energy_above_hull_meV_per_atom": 0, "magnetic_order": "none"}, "notes_on_the_results": {"notes": ["Another cut of this face gives 1.24 J/m², as the mean of its two sides."]}, "run_times": {"this_property": ["The learned potential PET-OMat, first guess at the structure, which DFT may not use (5 atoms): 8 s on 4 vCPUs (Intel Xeon).", "The learned potential PET-OMat, screening and relaxations of candidate slabs, 3 runs (at most 112 atoms): from 28 s (1 face) to 3.8 min (12 faces) on 16 vCPUs (AMD EPYC), summing to 4.8 min.", "r²SCAN relaxation in a fixed cell, 5 runs (cell with vacuum): from 9 s (15 atoms, 81 k-points, 5 steps) to 51 s (20 atoms, 81 k-points, 5 steps) on 16 vCPUs (AMD EPYC), summing to 3.0 min.", "r²SCAN single point, 6 runs: from 20 s (10 atoms, 1,190 k-points) to 48 s (20 atoms, 196 k-points, cell with vacuum) on 16 vCPUs (AMD EPYC), summing to 3.6 min.", "r²SCAN single point, 4 runs: from 30 s (5 atoms, 2,352 k-points) to 53 s (5 atoms, 2,340 k-points) on 4 vCPUs (AMD EPYC), summing to 2.6 min.", "Together these used 3.2 vCPU-hours.", "These runs were for 5 cuts of its faces together."]}}